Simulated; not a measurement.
{"formula": "Sc2O2S", "space_group": "P6_3/mmc", "property": "point defect", "of": {"defect": "O vacancy"}, "method": {"name": "HSE06 supercell at one k-point, with the atoms held where r²SCAN left them after a search in PBEsol, and corrected for its size", "program": "VASP 6.6.1, with our DFT code for the band gap and the permittivities, and pydefect 0.10.1 for the correction", "known_error": "Seven anion vacancies' levels were 0.5 eV from measured ones on average."}, "notes": ["Charges from +2 to 0 were calculated, in a supercell of 90 atoms whose images lie 10.6 Å apart. There, at one mean-value k-point, away from Γ, VASP relaxed five defect structures with PBEsol, and then, with r²SCAN, the best at each charge that the defect held. A relaxation stops, often at its first step in the second functional, once it is predicted to gain under 4 meV more in the first or 8 meV in the second, and that gain is counted. One that runs out of steps may have up to 50 meV left. The size correction (after Kumagai and Oba) uses a static permittivity of 15.2 to 19.6 by axis.", "The remaining notes are on the crystal's structure and ground state.", "The gap in r²SCAN is typically 20 to 30% too narrow, by our tests."], "caution": "Some of these results are doubtful; see the notes after them.", "values": {"host_band_gap_eV": 3.18, "stable_charges": [2, 1, 0], "further_charges_may_be_stable": true, "transition_levels": [{"charges": "+2/+1", "above_valence_band_eV": 1.67, "below_conduction_band_eV": 1.52}, {"charges": "+1/0", "above_valence_band_eV": 2.17, "below_conduction_band_eV": 1.01}]}, "structure": {"cell": {"a": 3.528, "c": 12.543}, "sites": [["Sc", "4f", "1/3", "2/3", 0.1065], ["O", "4f", "1/3", "2/3", 0.5652], ["S", "2b", 0, 0, 0.25]], "relaxed_in": "r²SCAN", "starting_structure": "a measured one from the Crystallography Open Database"}, "ground_state": {"method": "r²SCAN", "program": "our DFT code", "energy_above_hull_meV_per_atom": 0, "magnetic_order": "none"}, "notes_on_the_results": {"notes": ["VASP then ran HSE06 on three of the defect's structures and on the perfect cell, with the atoms held. Those are the states that were stable in r²SCAN or might become so, and the hybrid hasn't tested any other charge. The valence-band top is the perfect cell's highest level, moved by r²SCAN's step from its k-point to the true top, and the gap of 3.2 eV is HSE06's by our DFT code.", "As the Fermi level rises through the gap, the defect's charge goes from +2 to +1, then 0. (+2/+1) lies 1.67 eV above the valence-band top and 1.52 eV below the conduction-band bottom. (+1/0) lies 2.17 eV above the valence-band top and 1.01 eV below the conduction-band bottom. No negative state was found to be stable in the gap.", "Counting from the valence-band top, the study from r²SCAN's energies, in the same gap, has (+2/+1) at 1.52 eV; (+1/0) at 2.08 eV.", "At a charge of +2, its 4 nearest Sc (at first 2.10 to 2.15 Å away) move about 0.2 Å outwards. At a charge of +1, with one unpaired electron and 76% of the atoms' spin on three Sc, its 4 nearest Sc (at first 2.10 to 2.15 Å away) move about 0.1 Å outwards. At a charge of 0, its 4 nearest Sc (at first 2.10 to 2.15 Å away) move about 0.05 Å outwards.", "No run was made at a negative charge, since the search stops where PBEsol shows no level of the defect's own for more electrons, so such a state isn't ruled out.", "HSE06 often makes so wide a gap too narrow, by a few tenths of an eV or, in the widest, by over 2 eV, so levels may lie further from one edge or both than is given, and one just inside the true gap may be missed."]}, "run_times": {"this_property": ["Our DFT code, r²SCAN single point (10 atoms, 98 k-points): 7 s on 4 vCPUs (AMD EPYC).", "Our DFT code, HSE06 single point with band energies (10 atoms, 98 k-points, bands at 1 k-point): 37 s on 16 vCPUs (AMD EPYC).", "Our DFT code, r²SCAN single point with band energies (10 atoms, 192 k-points, bands at 4 k-points): 7 s on 4 vCPUs (AMD EPYC).", "Our DFT code, r²SCAN DFPT Γ-point phonons, permittivity and Born charges with their ground state (10 atoms, 98 k-points, further k-points of its own for the field's response): 21 s on 16 vCPUs (AMD EPYC).", "pydefect, finite-size charge corrections, 7 runs: 2 to 3 s each on 4 vCPUs, summing to 16 s.", "Its runs, timed or not, include those on the perfect crystal, and the semilocal search for the defect's structures."]}}